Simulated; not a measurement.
{"formula": "CaAg11Al", "space_group": "C2/m", "property": "Bader charges", "method": {"name": "r²SCAN, with Bader's analysis of the density", "program": "our DFT code", "known_error": "In our tests on over 100 crystals, our DFT code's and VASP's mean charges of an element differed by 0.01 e in the median, and by about 0.3 e at most, in perchlorates, where our DFT code's match a calculation with all the electrons."}, "notes": ["Sites are numbered by element in the order of the structure's list, and are given only where an element's atoms differ by 0.05 e or more.", "A Bader charge is not an oxidation state: in a salt it's usually smaller, and in an alloy it also counts how the atoms share the space.", "Our own script averages the atoms' charges, and gives any maximum of the density on a bond between two like atoms of a non-metal or metalloid to those atoms.", "Electrons between the atoms, as in an electride, count as an atom's unless the density has a maximum there."], "values": {"mean_charges_e": {"Ca": 1.47, "Ag": -0.24, "Al": 1.2}, "charges_of_unlike_sites_e": {"Ag1": -0.42, "Ag2": -0.14, "Ag3": -0.35, "Ag4": -0.14}, "mean_basin_volumes_Å3": {"Ca": 15.0, "Ag": 19.7, "Al": 11.0}}, "structure": {"cell": {"a": 5.397, "b": 13.416, "c": 7.152, "beta": 110.47}, "sites": [["Ca", "2a", 0, 0, 0], ["Ag", "2c", 0, 0, 0.5], ["Ag", "4e", 0.25, 0.25, 0], ["Ag", "8j", 0.0957, 0.3929, 0.2203], ["Ag", "8j", 0.1705, 0.1751, 0.3539], ["Al", "2d", 0, 0.5, 0.5]], "relaxed_in": "r²SCAN", "starting_structure": "a calculated one from the Alexandria database"}, "ground_state": {"method": "r²SCAN", "program": "our DFT code", "energy_above_hull_meV_per_atom": 15, "magnetic_order": "none"}, "run_times": {"this_property": ["Our DFT code, r²SCAN single point with Bader charges (13 atoms, 420 k-points): 22 s on 16 vCPUs (AMD EPYC)."]}}